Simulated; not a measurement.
{"formula": "ScAgAl", "space_group": "P6_3/mmc", "property": "plasma frequency and Fermi velocity", "method": {"name": "r²SCAN", "program": "The DFT code and BoltzTraP2 26.3.1", "known_error": "In our tests on 28 metals, its plasma frequencies missed the measured ones by 13% in the median and were mostly too high, most of all in the magnets Fe and FeSn, at 1.7 and 2.6 times the measured."}, "notes": ["BoltzTraP2 interpolated the bands from 935 irreducible k-points. The sums over the Fermi surface are at 300 K, without spin–orbit coupling. The plasma frequency is Drude's, unscreened. All electrons are taken to have one mean free path λ, which isn't calculated. Correlations that make electrons heavier are left out."], "caution": "The crystal's structure or ground state is in some doubt; see the notes after the results.", "structure": {"cell": {"a": 4.509, "c": 6.373}, "sites": [["Sc", "2a", 0, 0, 0], ["Ag", "2c", "1/3", "2/3", 0.25], ["Al", "2d", "1/3", "2/3", 0.75]], "relaxed_in": "r²SCAN", "starting_structure": "a calculated one from the Alexandria database"}, "values": {"plasma_frequency_eV": 4.95, "rms_fermi_velocity_1e5_m_per_s": 5.43, "resistivity_times_mean_free_path_1e-16_ohm_m2": 11.6, "lowest_plasma_frequency_eV": 4.08, "highest_plasma_frequency_eV": 6.36, "resistivity_times_mean_free_path_along_best_axis_1e-16_ohm_m2": 7.71, "resistivity_times_mean_free_path_along_worst_axis_1e-16_ohm_m2": 15.4}, "ground_state": {"method": "r²SCAN", "program": "dft", "energy_above_hull_meV_per_atom": 38, "magnetic_order": "none"}, "notes_on_the_results": {"notes": ["The plasma frequency is 4.08 eV in the ab plane and 6.36 along c, with a root mean square of 4.95. On their own k-mesh, these sums have 0.59 states per eV and atom at the Fermi level.", "The resistivity times λ is 15.4 × 10⁻¹⁶ Ω m² in the ab plane and 7.71 along c, with a harmonic mean of 11.6.", "The remaining notes are on the crystal's structure and ground state.", "Another structure of this formula, one from Alexandria in space group P-6m2, lies 15 meV per atom below the crystal."]}, "run_times": {"this_property": ["r²SCAN single point with band energies, 2 runs (6 atoms, 486 k-points): 11 s (bands at 70 k-points) and 13 s (bands at 162 k-points) on 4 vCPUs (Intel Xeon).", "r²SCAN single point with band energies, 5 runs (6 atoms, 486 k-points): from 4 s to 8 s (both of those: bands at 320 k-points) on 16 vCPUs, summing to 34 s.", "BoltzTraP2, band interpolation and Boltzmann transport, 4 runs (6 atoms, 7 bands): from 6 s (70 irreducible k-points) to 13 s (935 irreducible k-points) on 4 vCPUs (Intel Xeon), summing to 36 s.", "Together these used 13 vCPU-minutes."]}}